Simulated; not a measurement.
{"formula": "Ba2BiFeS5", "space_group": "Pnma", "property": "the elastic constants, and the bulk, shear and Young's moduli, in HSE06", "method": {"name": "small strains in HSE06, starting from the crystal as relaxed in HSE06", "program": "dft", "run_in": "HSE06", "as_run": ["The DFT code strained the relaxed crystal in HSE06. Its stresses aren't corrected for its coarse k-mesh, since we make no such correction for a magnetic insulator."], "in_general": "The crystal is relaxed in HSE06, with D3 dispersion if its ground state is in HSE06+D3 or has layers, chains or molecules, and strained slightly along each independent direction, in its magnetic order. Each cell's atoms are relaxed on a coarse k-mesh, and r²SCAN's change of stress on a fine one corrects for that, except in magnetic, correlated or nearly gapless insulators. The moduli are Hill's means at 0 K. The DFT code relaxes the crystal and each strained cell's atoms, and gives the stresses. Our own scripts combine them and fit the constants."}, "notes": ["The DFT code strained the relaxed crystal in HSE06. Its stresses aren't corrected for its coarse k-mesh, since we make no such correction for a magnetic insulator."], "structure": {"cell": {"a": 12.219, "b": 8.903, "c": 9.037}, "sites": [["Ba", "8d", 0.1767, 0.0079, 0.1185], ["Bi", "4c", 0.4826, 0.25, 0.9725], ["Fe", "4c", 0.4042, 0.25, 0.3246], ["S", "4c", 0.0039, 0.25, 0.9722], ["S", "4c", 0.2258, 0.25, 0.3818], ["S", "4c", 0.288, 0.25, 0.8757], ["S", "8d", 0.0559, 0.5466, 0.6794]], "relaxed_in": "HSE06", "starting_structure": "a measured one from the Crystallography Open Database"}, "values": {"bulk_modulus_in_HSE06_in_GPa": 31, "shear_modulus_in_HSE06_in_GPa": 19, "Young's_modulus_in_HSE06_in_GPa": 47}, "notes_on_the_results": {"notes": ["Elastic constants in GPa (atoms relaxed under strains of about 1%, x along a and y in the plane of a and b, averaged over magnetic domains): C₁₁ = 66.8, C₁₂ = 17.1, C₁₃ = 13.9, C₂₂ = 64.8, C₂₃ = 27.6, C₃₃ = 40.5, C₄₄ = 27.6, C₅₅ = 16.6, C₆₆ = 16.5.", "A polycrystal, by Hill's mean: bulk modulus 31.3 GPa, shear modulus 18.7 GPa, Young's modulus 46.7 GPa, Poisson's ratio 0.25."]}, "run_times": {"this_calculation": ["HSE06 relaxation in a fixed cell for the elastic constants, 9 runs (72 atoms, 2 k-points, spin-polarised): from 72 s (5 steps) to 4.0 min (6 steps) on 32 vCPUs, summing to 17 min."]}}